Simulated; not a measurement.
{"formula": "Th6Cd7", "space_group": "Pbam", "property": "optical response and colour of a metal", "method": {"name": "r²SCAN", "program": "dft", "known_error": "In our tests on 21 metals, its reflectance near 633 nm missed the measured one by 4 percentage points in the median, but by 19 to 28 in copper, TiN and AuAl₂, and in an earlier test by 38 in VN."}, "notes": ["The spectrum is that of independent particles, without local fields or spin–orbit coupling. The free electrons' damping isn't calculated, but taken as 0.1 eV. The transitions between bands are smeared by 0.1 eV, and their lifetimes, which would smooth peaks and dips, are left out.", "A reflectance is a flat surface's at normal incidence, and the colour is that of its mirror reflection in daylight. They and ε are means over polarisations. The film is free-standing and has that mean ε, and the sunlight is AM1.5G. The sphere is far smaller than the wavelength, and a value for a range is a mean over photon energy.", "The lowest plasmon is taken as the first energy at which ε₁ rises through zero with an ε₂ under 2, or under 5 if that zero is sharp. The strongest peak of energy loss can lie far higher. Over 8 eV ε₁ often grazes zero, so the plasmon can be many eV wide, and another zero could have counted. Its energy hasn't been tested against measurement."], "values": {"unscreened_plasma_energy_of_free_electrons_eV": 1.97, "least_unscreened_plasma_energy_over_polarisations_eV": 1.78, "polarisation_of_plasmon_and_onset": "along b", "lowest_plasmon_eV": 12.33, "interband_onset_eV": null, "reflectance_percent": {"450 nm": 72, "550 nm": 72, "633 nm": 72, "650 nm": 73}, "permittivity_at_633_nm": {"ε1": -18, "ε2": 28}, "interband_ε2": {"0.5 eV": 126, "0.75 eV": 92, "1 eV": 73, "1.25 eV": 57, "1.5 eV": 45, "2 eV": 27, "3 eV": 8.1, "5 eV": 7.0}, "plasmonic_quality_−ε1/ε2_at_633_nm": 0.66, "colour_CIELAB": {"L*": 88, "a*": -1, "b*": 0, "C*": 1}, "sunlight_absorbed_by_an_opaque_piece_percent": 28, "daylight_through_a_10_nm_film_percent": 16, "width_of_hyperbolic_range_eV": 0.0, "absorption_of_a_small_sphere_in_water_um2_per_um3": {"400 to 700 nm": 13, "700 to 1350 nm": 2.7}, "mean_interband_ε2_from_800_to_2500_nm": 75}, "structure": {"cell": {"a": 9.882, "b": 11.62, "c": 6.017}, "sites": [["Th", "4g", 0.0522, 0.373, 0], ["Th", "4g", 0.168, 0.0869, 0], ["Th", "4h", 0.1556, 0.5433, 0.5], ["Cd", "2b", 0, 0, 0.5], ["Cd", "4h", 0.0985, 0.2463, 0.5], ["Cd", "8i", 0.1526, 0.8198, 0.2452]], "relaxed_in": "r²SCAN", "starting_structure": "a measured one from the Crystallography Open Database"}, "ground_state": {"method": "r²SCAN", "program": "dft", "energy_above_hull_meV_per_atom": 3, "magnetic_order": "none"}, "notes_on_the_results": {"notes": ["The free electrons' plasma energy is 1.97 eV (1.8 along a, 2.3 along b and 1.8 along c). The plasmon is given for light polarised along b, where the crystal conducts best. With the transitions between bands, the lowest plasmon lies at 12.33 eV, where that polarisation's ε₁ rises through zero and ε₂, with the free electrons' part, is 0.55.", "For light polarised along b, the ε₂ of the transitions between bands is already over 1 at 0.3 eV, the lowest energy that is looked at, so no onset is given. A clear window, in which it stays under 1 just above the plasmon, is looked for only where the plasmon lies under 5 eV.", "At 633 nm, depending on the polarisation, it reflects 72% along a, 71% along b and 74% along c, a contrast of 4 points by the unrounded values.", "The absorption of a small sphere of it in water has no strong, clear peak between 0.5 and 5 eV, but rises to 72 μm² per μm³ by 5 eV. The sphere's plasmon needs ε₁ near −3.5 and a small ε₂.", "From 0.3 eV, the lowest energy that is looked at, to 0.98 eV, ε₁ is negative for one polarisation and positive for another. But to count as hyperbolic it has to be larger in size than ε₂ in both, and no such range is 0.05 eV wide. Within that stretch it comes nearest at 0.68 eV, where ε is 25 + 93i along a, −20 + 95i along b and −3.4 + 111i along c."]}, "run_times": {"this_property": ["r²SCAN single point with independent-particle optics (26 atoms, 90 k-points, 45-point k-mesh for the optics, 547 bands, k·p interpolation between the k-points): 3.2 min on 16 vCPUs (Intel Xeon)."]}}